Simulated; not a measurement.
{"formula": "AgCuS", "space_group": "Pnma", "property": "point defect", "of": {"defect": "Mg on Cu's site"}, "method": {"name": "HSE06 supercell at one k-point, with the atoms held where r²SCAN left them after a search in PBEsol, and corrected for its size", "program": "VASP 6.6.1, with our DFT code for the band gap and the permittivities, and pydefect 0.10.1 for the correction"}, "notes": ["Charges from +1 to −1 were calculated, in a supercell of 48 atoms whose images lie 10.3 Å apart. There, at one mean-value k-point, away from Γ, VASP relaxed twelve defect structures with PBEsol, and then, with r²SCAN, the best at each charge that the defect held. A relaxation stops, often at its first step in the second functional, once it is predicted to gain under 4 meV more in the first or 8 meV in the second, and that gain is counted. One that runs out of steps may have up to 50 meV left. The size correction (after Kumagai and Oba) uses a static permittivity of 12 to 22 by axis. Of two sites it is on the one that is lowest at a charge of +1, by 0.00 eV in PBEsol. Its other charges were started only there, and on another site its levels may differ.", "This Mg has its usual valence at a charge of +1, so at −1 the last electrons may be trapped on the host's atoms beside it, or lie in its own 3s shell. Only the nearest neighbours are listed, so longer bonds may be left out.", "The remaining notes are on the crystal's structure and ground state.", "A measured crystal that otherwise matches it is reported with a distortion to a lower symmetry, which the calculated one lacks.", "r²SCAN puts Cu's and Ag's filled d levels too high, so such a compound's gap is typically 0.6 to 1.1 eV too narrow, and can close."], "caution": "Some of these results are doubtful; see the notes after them.", "values": {"host_band_gap_eV": 1.22, "stable_charges": [1, -1], "further_charges_may_be_stable": true, "transition_levels": [{"charges": "+1/-1", "above_valence_band_eV": 1.05, "below_conduction_band_eV": 0.17}]}, "structure": {"cell": {"a": 8.156, "b": 3.98, "c": 6.577}, "sites": [["Ag", "4c", 0.0127, 0.25, 0.1787], ["Cu", "4c", 0.24, 0.25, 0.8015], ["S", "4c", 0.2268, 0.25, 0.4519]], "relaxed_in": "r²SCAN", "starting_structure": "a measured one from the Crystallography Open Database"}, "ground_state": {"method": "r²SCAN", "program": "our DFT code", "energy_above_hull_meV_per_atom": 17, "magnetic_order": "none"}, "notes_on_the_results": {"notes": ["VASP then ran HSE06 on three of the defect's structures and on the perfect cell, with the atoms held. Those are the states that were stable in r²SCAN or might become so, and the hybrid hasn't tested any other charge. The valence-band top is the perfect cell's highest level, moved by r²SCAN's step from its k-point to the true top, and the gap of 1.2 eV is HSE06's by our DFT code.", "As the Fermi level rises through the gap, the defect's charge goes from +1 to −1. (+1/−1) lies 1.05 eV above the valence-band top and 0.17 eV below the conduction-band bottom. It takes more than one electron at once, but there the charge 0 lies 0.08 eV higher by a hydrogen-like estimate, so near that a negative U isn't shown.", "Counting from the valence-band top, the study from r²SCAN's energies, in the same gap, has (+1/−1) at 1.07 eV.", "At a charge of +1, it has 3 S at 2.36 Å, where Cu had 3 S at 2.24 to 2.30 Å, and lies 0.4 Å off the site. At a charge of −1, it has 3 S at 2.46 Å, 3 Ag at 2.77 to 2.97 Å and 1 Cu at 2.81 Å, where Cu had 3 S at 2.24 to 2.30 Å and 2 Ag at 2.95 Å, and lies 0.8 Å off the site, and one S atom has moved 0.8 Å off its site.", "At a charge of −1 at least one starting structure didn't settle, or rearranged the whole cell, and is left out.", "The remaining notes are on the crystal's structure and ground state.", "The crystal's relaxation began in space group Pmc2_1 with 12 atoms in the primitive cell, and ended within 0.03 Å of the higher symmetry of space group Pnma."], "on_the_method": {"known_error": "Twenty donors' levels were 0.13 eV from measured ones on average, but the eight deeper than 0.1 eV were 0.3 off and the worst 1.2."}}, "run_times": {"this_property": ["Our DFT code, r²SCAN single point, 2 runs (12 atoms): 11 s (54 k-points) and 27 s (200 k-points) on 4 vCPUs (AMD EPYC).", "Our DFT code, HSE06 single point with band energies (12 atoms, 72 k-points, bands at 2 k-points): 1.9 min on 16 vCPUs (AMD EPYC).", "Our DFT code, r²SCAN single point with band energies (12 atoms, 108 k-points, bands at 4 k-points): 17 s on 4 vCPUs (AMD EPYC).", "Our DFT code, r²SCAN DFPT Γ-point phonons, permittivity and Born charges with their ground state (12 atoms, 200 k-points, further k-points of its own for the field's response): 2.9 min on 16 vCPUs (AMD EPYC).", "pydefect, finite-size charge corrections, 13 runs: 2 to 3 s each on 4 vCPUs (AMD EPYC), summing to 31 s.", "Its runs, timed or not, include those on the perfect crystal, and the semilocal search for the defect's structures."]}}